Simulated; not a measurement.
{"formula": "CuAlBr3Cl", "space_group": "P1", "property": "band gap", "method": {"name": "HSE06, without phonons or spin–orbit coupling, but for the values that name the coupling", "program": "dft"}, "notes": ["Coordinates of k are in the reciprocal axes of the conventional cell.", "The remaining notes are on the crystal's structure and ground state.", "r²SCAN binds monovalent Cu in halides too weakly against divalent Cu and the metal, by 0.3 to 0.5 eV for each Cu atom in our tests against measurement. So it makes the real CuCl, CuBr and CuI unstable, and halides with less Cu too stable."], "structure": {"cell": {"a": 5.53, "b": 5.552, "c": 6.504, "alpha": 115.27, "beta": 114.69, "gamma": 89.6}, "sites": [["Cu", "1a", 0, 0, 0], ["Al", "1a", 0.2425, 0.7565, 0.5098], ["Br", "1a", 0.3744, 0.3961, 0.2604], ["Br", "1a", 0.6011, 0.1299, 0.7543], ["Br", "1a", 0.8692, 0.8694, 0.2582], ["Cl", "1a", 0.1369, 0.647, 0.748]], "relaxed_in": "r²SCAN+rVV10", "starting_structure": "a calculated one from the Open Quantum Materials Database"}, "values": {"band_gap_eV": 4.28, "gap_type": "indirect, but nearly direct", "valence_top_at": "zone-boundary point k = (0.5, 0.5, −0.5)", "conduction_bottom_at": "Γ", "least_direct_gap_eV": 4.3, "least_direct_gap_at": "Γ", "band_gap_with_spin_orbit_eV": 4.25}, "measured": ["Measured on CuAlBr3Cl (alloy, P-42c): optical gap 4.39 eV (diffuse reflectance onset)."], "ground_state": {"method": "r²SCAN+rVV10", "program": "dft", "energy_above_hull_meV_per_atom": 14, "band_gap_eV": 2.94, "magnetic_order": "none"}, "notes_on_the_results": {"notes": ["The gap with spin–orbit coupling is HSE06's, less the 0.03 eV that the coupling takes from the gap in r²SCAN on this structure."], "on_the_method": {"known_error": "In our tests on ten ionic halides to which it gave 4 to 6 eV, HSE06 was 1.1 to 2.6 eV narrower than the measured band gap."}}, "run_times": {"this_property": ["HSE06 single point with band energies (6 atoms, 4×4×4 k-mesh, bands at 1 k-point): 15 s on 16 vCPUs (Intel Xeon).", "r²SCAN single point, 2 runs (6 atoms): 9 s (4×4×4 k-mesh) and 21 s (294 k-points) on 4 vCPUs (AMD EPYC).", "r²SCAN single point with band energies (6 atoms, 4×4×4 k-mesh, bands at 246 k-points): 9 s on 16 vCPUs (AMD EPYC).", "r²SCAN single point with band energies (6 atoms, 4×4×4 k-mesh, bands at 51 k-points): 11 s on 4 vCPUs (AMD EPYC).", "r²SCAN+SOC single point with band energies (6 atoms, 4×4×4 k-mesh, with a search for the band edges over many further k-points): 19 s on 16 vCPUs (AMD EPYC).", "Together these used 14 vCPU-minutes.", "Of these, the runs added for a study of the band edges with spin–orbit coupling (methods run: r²SCAN, r²SCAN+SOC) used 10 vCPU-minutes.", "A calculation may also rest on runs that weren't added for it."]}}